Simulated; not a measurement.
{"fragment": "EtCpH", "formula": "C7H10", "abbreviations": {"EtCpH": "1-ethylcyclopentadiene, C7H10"}, "face": "Ru(0001)", "about": "Part of a network of reactions for the thermal atomic layer deposition of Ru on itself. The slab was cut from the crystal at rev-vdW-DF2's lattice (a = 2.711, c = 4.276 Å), and is 6.4 Å thick, with its lowest 50% of atoms held. In rev-vdW-DF2's tests of this slab with Cl, CO and an adatom, a finer k-mesh than the energies' moved an energy of adsorption by up to 0.01 eV (0.5%), a wider cell (where the site was the same) by 0.01 eV (0.6%), and more held layers by 0.07 eV (3.3%), where the percentages are of those energies' mean size.", "method": "Plane-wave PAW DFT. rev-vdW-DF2 made the structures and vibrations, from starts that learned potentials proposed, and r²SCAN+rVV10, optB88-vdW and RPBE are single points on those structures. optB88-vdW is close kin to rev-vdW-DF2, so their agreement shows little, and RPBE has no dispersion, so it binds large fragments too weakly. A star marks what is adsorbed. Each fragment is alone in its cell on a clean face, where a film that grows is crowded and rough. Energies are electronic, with no zero-point energy unless they say so. The slab is Ru64, with its lowest 32 atoms held, in a cell of 1.02 nm² by 25 Å, with a dipole correction. Its k-mesh is 2×2 shifted for structures and 3×3 shifted for energies, which are extrapolated from a Gaussian smearing of 0.2 eV. Each energy had a search for lower electronic states. rev-vdW-DF2's also tested for a magnet, and the other methods have spin only where it found one. Free molecules and solids were relaxed in rev-vdW-DF2 too, in cells and meshes of their own, and each method has one cutoff for them and the slab. Atoms count as bonded within 1.22 times the sum of their covalent radii plus 0.1 Å, and hollows of different stacking aren't told apart. Wavenumbers are with the slab held still, so by the reduced mass the stretch of a bond to one of its atoms is too low, by up to about half where that atom is much the lighter.", "search": "The learned potential PET-MAD relaxed 64 starts, which were made by docking it at random sites. It then tried 32 changes to the lowest. Another learned potential relaxed 96 more starts. DFT relaxed 5 of the proposed structures.", "known_errors": ["Against 9 binding energies of H, O and small molecules on Ru, Rh and Ir, derived from measurements, the mean absolute error was 0.33 eV (29% of the mean size) in rev-vdW-DF2, 0.49 (43%) in r²SCAN+rVV10, 0.33 (29%) in optB88-vdW and 0.29 (25%) in RPBE. In rev-vdW-DF2, all of them were too strong. RPBE's error is mostly that of NH₃ and two alkanes, which it binds too weakly or not at all. In rev-vdW-DF2, 7 differences between them of over 0.2 eV (0.61 on average) were 25% off, and 100% had the right sign. So rev-vdW-DF2 missed our pass mark (0.2 eV and 25%, with differences under 50% off and 85% right in sign). Trends between faces are barely tested. No measured case had a halogen, a precursor or a large ligand, or was on Mo or a compound.", "A random 75 early fragments were searched again, about three times as hard and from another seed. In rev-vdW-DF2 that found a state over 0.1 eV lower (3% of a mean formation energy) in 6 of them, by at most 0.8 eV. The larger ones among them had had about 50 to 65 starts on PET-MAD, where later ones have 112."], "first_starts_that_became_something_else_on_PET-MAD": {"cyclo[C(CH2CH3)CH2CHCCH]* + H*": 1}, "adsorption_energy_eV": {"reaction": "EtCpH(g) → EtCpH*", "rev-vdW-DF2": -2.46, "r²SCAN+rVV10": -2.86, "optB88-vdW": -2.32, "RPBE": -0.53, "range": "2.33 eV, 114% of their mean size (0.54 eV without RPBE)", "signs": "agree"}, "formation_energy_eV": {"reaction": "7 CH4(g) → EtCpH* + 9 H2(g)", "rev-vdW-DF2": 4.65, "r²SCAN+rVV10": 5.16, "optB88-vdW": 4.76, "RPBE": 7.42, "range": "2.77 eV, 50% of their mean size (0.51 eV without RPBE)", "signs": "agree"}, "desorption": {"about": "Whole, by detailed balance with an ideal gas, assuming that every collision sticks with no barrier, on 15 sites a nm². It may react sooner. The adsorbate's atoms vibrate harmonically on a rigid slab, with imaginary modes and those under 50 cm⁻¹ raised to that, which understates the entropy of what is loosely bound.", "°C": [200, 300, 400], "rev-vdW-DF2_zero_point_change_on_adsorbing_eV": -0.05, "free_energy_of_adsorption_at_10_Pa_eV": {"rev-vdW-DF2": [-1.08, -0.78, -0.49], "r²SCAN+rVV10": [-1.48, -1.18, -0.89], "optB88-vdW": [-0.93, -0.64, -0.34]}, "log10_rate_constant_per_s": {"rev-vdW-DF2": [-7.5, -3.0, 0.2], "r²SCAN+rVV10": [-11.8, -6.5, -2.8], "optB88-vdW": [-6.0, -1.7, 1.3], "range": [5.8, 4.8, 4.1]}, "unbound_at_this_structure_or_too_weakly_bound_for_a_rate_in": ["RPBE"]}, "in_rev-vdW-DF2": {"bonded": "C to 1 Ru (×4); H to 1 Ru", "bonds_to_the_slab_Å": {"C8–Ru(s)": [2.18], "C9–Ru(s)": [2.3], "C11–Ru(s)": [2.24], "C13–Ru(s)": [2.17], "H16–Ru(s)": [2.0]}, "own_bonds_Å": {"C1–C5": 1.52, "C5–C8": 1.52, "C8–C9": 1.46, "C9–C11": 1.48, "C11–C13": 1.44, "C8–C15": 1.53, "C13–C15": 1.51, "C15–H16": 1.15}, "bader_charge_e": -0.35, "bader_charges_e": {"C1": 0.01, "C5": 0.06, "C8": -0.1, "C9": -0.17, "C11": -0.14, "C13": -0.13, "C15": 0.0}, "work_function_eV": {"clean": 5.3, "with_it": 4.14}, "d_band_centre_of_the_bonded_atoms_when_clean_eV": -1.46, "largest_move_of_a_slab_atom_Å": 0.14, "wavenumbers_cm-1": "64 80 96 123 162 222 259 279 330 353 411 460 550 614 721 737 764 789 834 889 893 933 940 955 1002 1025 1034 1044 1109 1166 1209 1233 1266 1284 1312 1337 1346 1380 1411 1428 1494 2424 2710 2835 2864 2917 2967 3015 3040 3057 3070", "poses_and_their_eV_above_it_on_the_structures_mesh": [["C to 1 Ru (×4); H to 1 Ru", 0.0], ["C to 1 Ru (×3); C to 2 Ru", 0.11], ["C to 1 Ru (×4)", 0.18]], "structure_Å": "C1 0.00 0.00 3.16; H2 -0.90 0.08 3.79; H3 0.75 0.72 3.54; H4 -0.31 0.36 2.15; C5 0.53 -1.43 3.12; H6 -0.27 -2.12 2.78; H7 0.78 -1.74 4.15; C8 1.76 -1.61 2.26; C9 2.33 -2.94 2.10; H10 1.82 -3.83 2.49; C11 3.81 -2.85 2.11; H12 4.44 -3.67 2.47; C13 4.18 -1.46 2.19; H14 5.13 -1.15 2.62; C15 2.93 -0.66 2.51; H16 2.85 0.37 2.00; H17 2.95 -0.33 3.57; Ru(s) 1.55 -2.04 0.14; Ru(s) 4.29 -2.02 0.09; Ru(s) 2.91 0.32 0.01"}, "run_times": ["a search for a fragment's poses with the learned potential PET-MAD (81 atoms): 225 s on 16 vCPUs (AMD EPYC).", "relaxations with a learned potential, and not DFT (81 atoms): 18 s on one shared H100.", "rev-vdW-DF2 relaxation of a slab, 6 runs (64 to 81 atoms): 29 to 154 s each on 16 vCPUs (AMD EPYC).", "rev-vdW-DF2 single point on a slab, with a search for lower electronic states, 3 runs (64 to 81 atoms): 18 to 319 s each on 16 vCPUs (AMD EPYC).", "r²SCAN+rVV10 single point on a slab, with a search for lower electronic states, 2 runs (64 to 81 atoms): 115 to 135 s each on 16 vCPUs (AMD EPYC).", "optB88-vdW single point on a slab, with a search for lower electronic states, 2 runs (64 to 81 atoms): 35 to 43 s each on 16 vCPUs (AMD EPYC).", "RPBE single point on a slab, with a search for lower electronic states, 2 runs (64 to 81 atoms): 31 to 39 s each on 16 vCPUs (AMD EPYC).", "rev-vdW-DF2 force constants of an adsorbate by finite differences in the DFT code, 3 runs (81 atoms): 393 to 531 s each on 16 vCPUs (AMD EPYC)."]}